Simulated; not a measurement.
{"formula": "CsCl", "space_group": "Pm-3m", "property": "the band gap as a Kohn–Sham gap plus an explicit derivative discontinuity", "method": {"name": "the GLLB-SC potential, starting from the crystal as relaxed in r²SCAN+rVV10", "program": "GPAW 26.7.0", "run_in": "GLLB-SC", "in_general": "Kuisma and colleagues' potential (2010) models exact exchange, and jumps when an electron is added. It runs self-consistently on the ground state's structure, in any antiferromagnetic order, without spin–orbit coupling. Against measured gaps (Tran and Blaha's list, 2017), at measured cells, ours err by 0.35 eV without bias for 29 common s–p semiconductors. They average 0.8 eV too high for 19 wide-gap insulators, and 0.9 too low for four copper(I) compounds. GPAW gives the levels and the discontinuity, and our own scripts find the band edges. Any check in JDFTx uses pseudopotentials from an atomic solver of our own, since it can't read GPAW's files."}, "structure": {"cell": {"a": 4.085}, "sites": [["Cs", "1a", 0, 0, 0], ["Cl", "1b", 0.5, 0.5, 0.5]], "relaxed_in": "r²SCAN+rVV10", "starting_structure": "a measured one from the Crystallography Open Database"}, "values": {"band_gap_in_GLLB-SC_in_eV": 9.42, "excess_of_the_least_direct_gap_over_the_band_gap_in_GLLB-SC_in_eV": 0}, "notes_on_the_results": {"notes": ["Band gap in GLLB-SC, by GPAW, on the structure that r²SCAN+rVV10 gave: 9.42 eV, direct, at Γ.", "The Kohn–Sham levels lie 6.70 eV apart, and the derivative discontinuity raises the empty ones by 2.72 eV.", "Band gap in r²SCAN+rVV10 itself, by our DFT code in the ground state: 5.81 eV, direct, at Γ."]}, "run_times": {"this_calculation": ["GPAW, GLLB-SC ground state and band-edge search (2 atoms, 128 k-points): 17 s on 16 vCPUs (Intel Xeon)."]}}